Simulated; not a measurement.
{"material": "amorphous Sn₄₅In₃₂Ga₂₃ oxide", "nominal_atomic_percent": {"Ga": 8.44, "In": 11.74, "O": 63.3, "Sn": 16.51}, "how_its_cells_were_made": "The learned potential PET-MAD-S 1.6 cooled 6 melts of about 99 atoms (starting temperature 3600 to 4300 K) at 79 to 240 K/ps, with its pressure corrected to DFT's, to 45% of their starting temperature, and then to 300 K in a few ps. VASP, in r²SCAN+rVV10 without spin, then relaxed each glass's atoms and volume at 0 K. Springs kept the hot anions from pairing. So fast a quench leaves more disorder than a real glass has, and the composition may really crystallise or unmix.", "cell": "Number 3 of 6. One cell's values scatter about the glass's.", "atoms_in_the_cell": {"Ga": 8, "In": 12, "O": 62, "Sn": 16}, "structure": {"method": "A learned potential's quench, last relaxed in r²SCAN+rVV10 by our DFT code.", "cubic_cell_side_angstrom": 10.805, "positions_angstrom": {"Ga": [[1.59, 1.72, 6.98], [2.96, 7.03, 9.06], [8.14, 3.1, 9.68], [7.47, 8.69, 9.19], [2.32, 9.15, 3.45], [1.25, 4.82, 2.71], [10.01, 3.1, 5.11], [4.22, 1.8, 5.45]], "In": [[9.32, 6.53, 3.64], [2.11, 6.46, 5.02], [10.8, 5.31, 7.73], [9.59, 0.44, 7.29], [6.23, 5.48, 9.24], [5.62, 9.49, 3.22], [5.95, 10.51, 7.12], [1.26, 8.61, 0.87], [2.38, 9.64, 6.83], [9.11, 6.09, 10.67], [2.04, 0.69, 9.95], [9.6, 10.29, 2.79]], "O": [[8.8, 2.33, 0.67], [8.26, 6.33, 1.88], [5.27, 1.6, 7.44], [3.48, 2.3, 0.26], [7.71, 4.2, 8.26], [8.52, 10.47, 0.82], [2.74, 4.92, 3.71], [3.68, 10.38, 3.41], [2.57, 2.71, 8.16], [2.77, 10.52, 0.94], [4.53, 6.42, 10.14], [6.79, 2.53, 2.58], [2.08, 8.51, 5.13], [9.59, 6.88, 8.21], [0.09, 4.24, 1.35], [8.99, 9.73, 9.05], [2.66, 7.65, 2.31], [0.71, 2.19, 10.22], [1.65, 5.0, 6.45], [3.79, 6.5, 7.48], [6.1, 9.79, 9.57], [4.04, 2.46, 3.53], [6.58, 4.67, 4.33], [5.22, 5.2, 2.15], [0.01, 0.94, 1.64], [7.42, 7.08, 9.95], [6.54, 1.99, 10.21], [2.01, 5.33, 9.06], [2.37, 5.22, 1.04], [4.3, 6.53, 4.81], [0.68, 9.37, 2.68], [0.51, 6.27, 3.61], [3.9, 0.17, 9.29], [10.73, 7.46, 10.6], [6.33, 8.56, 4.9], [2.73, 0.83, 5.85], [1.14, 0.17, 7.94], [10.23, 4.53, 9.62], [9.74, 4.66, 6.07], [9.09, 1.6, 8.97], [4.38, 9.14, 6.94], [7.3, 10.75, 3.02], [2.96, 8.34, 10.39], [8.06, 2.81, 5.7], [0.47, 10.04, 10.23], [9.09, 8.66, 3.92], [7.93, 10.79, 6.03], [4.24, 3.64, 5.87], [4.74, 4.02, 8.89], [6.22, 5.85, 7.06], [6.99, 8.57, 7.35], [8.95, 4.13, 3.23], [7.47, 4.51, 0.11], [5.17, 8.33, 1.46], [0.56, 3.23, 3.77], [5.31, 0.26, 1.29], [9.34, 1.41, 3.85], [10.71, 1.99, 6.4], [1.62, 8.05, 8.08], [5.61, 0.69, 5.02], [8.28, 6.65, 5.44], [10.09, 9.24, 6.71]], "Sn": [[1.25, 4.11, 10.5], [4.73, 2.07, 9.31], [10.58, 8.51, 8.73], [3.66, 1.21, 2.03], [7.12, 1.1, 1.17], [10.06, 2.67, 2.31], [7.7, 4.78, 6.22], [9.91, 0.71, 10.58], [7.37, 1.42, 4.45], [7.23, 4.58, 2.22], [5.29, 7.44, 6.29], [3.99, 6.56, 1.25], [4.52, 9.61, 10.77], [8.33, 8.66, 5.77], [4.61, 4.59, 4.07], [3.32, 4.49, 7.51]]}}, "density": {"method": "The volume that VASP's r²SCAN+rVV10 gave after the learned potential's quench.", "known_error": "It was 4% from the measured density (root mean square) in 45 oxide glasses and dense films.", "g_per_cm3": 6.35}, "thermal_conductivity": {"method": "Calculated by the harmonic theory of Allen and Feldman, in r²SCAN+rVV10 without spin, by our plane-wave PAW DFT code. That relaxed the cell's atoms again at its volume, to 0.003 eV/Å, and found its force constants by perturbation theory, at 500 eV and Γ. They were interpolated to 4×4×4 wavevectors, with the long-ranged forces of the Born charges. A mode's diffusivity sums its couplings to the others by the heat flux, and we gave that sum's delta function a Gaussian's standard deviation of 1.1 meV, which is four spacings of the lower half of the modes. The modes have Bose–Einstein statistics, and the structure is frozen at every temperature. Anharmonicity, the long free paths of sound waves, any electrons' heat and a film's interfaces are left out.", "known_error": "It usually reads low, and it failed its check on films. For about 55 bulk oxide glasses at room temperature, it gave a median 0.8 of the measured value, and 0.65 to 1.1 for eight in ten. About a quarter of those were measured as diffusivities, which we multiplied by our own heat capacities. For 19 oxide and nitride films the median was 0.8 too, but that range was 0.5 to 1.6, and it predicted the changes between one laboratory's films no better than assuming none. In–Zn and In–Ga–Zn oxides read 0.45 to 0.75, and no oxide of Hf or Zr could be checked. Other temperatures are nearly unchecked, and the cold values can be much lower still, as Si₃N₄'s was at 100 K.", "cautions": ["Some of these results are doubtful; see the notes after them."], "at_300_k_w_per_m_k": 0.783, "along_x_y_and_z_at_300_k_w_per_m_k": [0.833, 0.737, 0.78], "by_temperature_w_per_m_k": {"100 K": 0.436, "150 K": 0.573, "200 K": 0.669, "250 K": 0.736, "300 K": 0.783, "400 K": 0.841, "500 K": 0.873, "600 K": 0.892}, "notes_on_the_results": {"cautions": ["In this cell, some interpolated modes away from Γ are imaginary, and are left out."]}}, "dielectric_response": {"method": "Perturbation theory in r²SCAN+rVV10 by our DFT code, on a shifted 2×2×2 mesh, with the ions' part from the harmonic modes at Γ. One soft mode can dominate that part in a cell.", "known_error": "These weren't themselves checked against measurements. In 356 oxide cells both constants were a median 2% above those of a method in VASP, whose static constant erred by about 25% against measured oxides. That one was 1.6 to 1.8 times too high for five of nine films with much La or Zr, and only 0.4 to 0.6 of the four highest measured constants, those of Nb₂O₅, SrTa₂O₆, LaLuO₃ and a bismuth borate.", "electronic_dielectric_constant": 4.2, "static_dielectric_constant": 16.5, "mean_born_charges_e": {"Ga": 3.05, "In": 3.29, "O": -2.07, "Sn": 4.05}}, "notes_on_the_results": {"remarks": ["1 of the 6 melts showed Bragg peaks at first, and ended amorphous only when cooled again, faster."]}, "run_times": ["r²SCAN+rVV10 relaxation, perturbation theory with a field and Allen–Feldman sums in our DFT code (98 atoms): 703 s on 16 vCPUs (AMD EPYC)."]}